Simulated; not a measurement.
{"formula": "HgGaAlTe2Se2", "space_group": "C2", "property": "Bader charges", "method": {"name": "r²SCAN+rVV10, with Bader's analysis of the density", "program": "our DFT code", "known_error": "In our tests on over 100 crystals, our DFT code's and VASP's mean charges of an element differed by 0.01 e in the median, and by about 0.3 e at most, in perchlorates, where our DFT code's match a calculation with all the electrons."}, "notes": ["A Bader charge is not an oxidation state: in a salt it's usually smaller, and in an alloy it also counts how the atoms share the space.", "Our own script averages the atoms' charges, and gives any maximum of the density on a bond between two like atoms of a non-metal or metalloid to those atoms.", "The values leave out spin–orbit coupling.", "The remaining notes are on the crystal's structure and ground state.", "Without spin–orbit coupling, a narrow gap in r²SCAN+rVV10 of a compound of Sb, Te, Hg or Tl can be too wide as well as too narrow.", "With spin–orbit coupling a gap in r²SCAN+rVV10 is usually too narrow, so it needn't be nearer the real one than the gap without."], "structure": {"cell": {"a": 8.352, "b": 11.125, "c": 5.971, "beta": 133.38}, "sites": [["Hg", "2a", 0, 0, 0], ["Ga", "2a", 0, 0.49, 0], ["Al", "2b", 0, 0.2589, 0.5], ["Te", "4c", 0.2144, 0.6387, 0.4669], ["Se", "4c", 0.2279, 0.3587, 0.9913]], "relaxed_in": "r²SCAN+rVV10", "starting_structure": "a calculated one from the Open Quantum Materials Database"}, "values": {"mean_charges_e": {"Hg": 0.28, "Ga": 0.89, "Al": 2.1, "Te": -0.67, "Se": -0.97}, "mean_basin_volumes_Å3": {"Hg": 27.6, "Ga": 16.4, "Al": 7.4, "Te": 40.5, "Se": 34.6}}, "ground_state": {"method": "r²SCAN+rVV10", "program": "our DFT code", "energy_above_hull_meV_per_atom": 43, "magnetic_order": "none"}, "run_times": {"this_property": ["Our DFT code, r²SCAN+rVV10 single point with Bader charges (7 atoms, 200 k-points): 53 s on 4 vCPUs (Intel Xeon)."]}}